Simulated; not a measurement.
{"formula": "CsSrVF6", "space_group": "Imma", "property": "refractive index and optical absorption", "method": {"name": "r²SCAN+U by independent particles, moved to HSE06's gap, without excitons, local fields, phonons or spin–orbit coupling", "program": "dft", "known_error": "We have no test on magnets, and in our tests on 54 other crystals with direct gaps over 1.2 eV, it missed the refractive index measured below the gap by 3% on average."}, "notes": ["In a magnet one shift for all transitions is crude, and those within an ion's own shell, which colour many such crystals, are missing.", "The onsets share the error of HSE06's gap. In our tests on 44 magnetic insulators of 3d metals, HSE06 missed the measured gap, mostly an edge of absorption, by 0.7 eV on average, and was usually too wide.", "Coordinates of k are in the reciprocal axes of the conventional cell.", "The remaining notes are on the crystal's structure and ground state.", "In our tests on five chlorides and bromides, the gap in r²SCAN with a U was up to 1.5 eV too narrow. We have tested no fluoride, whose gap may be several eV too narrow.", "r²SCAN+U can choose the wrong magnetic order, or give one to a crystal that really has none."], "caution": "Some of these results are doubtful; see the notes after them.", "values": {"refractive_index_at_long_wavelengths": 1.48, "electronic_permittivity": 2.19, "refractive_index_at_589_nm": 1.49, "refractive_index_at_589_nm_by_polarisation": {"along a": 1.46, "along b": 1.5, "along c": 1.5}, "birefringence_at_long_wavelengths": 0.038, "birefringence_at_589_nm": 0.04, "abbe_number": 79, "onset_of_direct_absorption_at_1_per_μm_eV": 6.31, "onset_above_band_gap_eV": 2.47, "onset_of_direct_absorption_at_10_per_μm_eV": 7.42, "direct_absorption_at_589_nm_per_μm": 0, "efficiency_of_an_ideal_solar_cell_0.5_μm_thick_by_direct_absorption_percent": 0.0}, "structure": {"cell": {"a": 7.609, "b": 8.053, "c": 10.357}, "sites": [["Cs", "4e", 0, 0.25, 0.5994], ["Sr", "4a", 0, 0, 0], ["V", "4c", 0.25, 0.25, 0.25], ["F", "4e", 0, 0.25, 0.1874], ["F", "4e", 0, 0.25, 0.8833], ["F", "16j", 0.2216, 0.0819, 0.3787]], "relaxed_in": "r²SCAN+U (U = 1 eV on V)", "starting_structure": "a calculated one from the Alexandria database"}, "ground_state": {"method": "r²SCAN+U", "program": "dft", "energy_above_hull_meV_per_atom": 18, "magnetic_order": "antiferromagnetic"}, "notes_on_the_results": {"notes": ["Every transition is moved up by 1.76 eV, which makes the least direct gap 3.84 eV, as in HSE06. That is also its band gap.", "The transition across r²SCAN+U's least direct gap, at the zone-boundary point k = (0, 0, 1), is forbidden or nearly so: its Kane energy 2|p|²/m is under 0.01 eV. No transition at that point up to 3.0 eV higher has a mean Kane energy of 1 eV.", "Direct absorption that is under 1 per μm, but can still matter in a thick piece, begins at the least direct gap of 3.84 eV.", "Some polarisation reaches 1 per μm at 6.29 eV, but from 6.47 to 6.82 eV none does, and only at 6.99 eV do they all. By axis, it is first reached at 6.29 eV along a, 6.99 eV along b and 6.83 eV along c. In between, the strongest absorption falls back to 0.00 per μm, at 6.59 eV.", "Up to 11 eV, the mean ε₂, smoothed by 0.1 eV, has peaks of 0.73 at 7.6 eV, 0.65 at 8.9 eV, 1.2 at 9.5 eV and 1.8 at 10.2 eV.", "A weaker band lies below the main absorption, and the onset at 1 per μm may be either's."]}, "run_times": {"this_property": ["HSE06 single point with band energies (18 atoms, 3×3×3 k-mesh, bands at 6 k-points, spin-polarised): 73 s on 16 vCPUs (Intel Xeon).", "r²SCAN+U single point with independent-particle optics (18 atoms, 5×5×5 k-mesh, 158 bands, k·p interpolation between the k-points, spin-polarised): 50 s on 16 vCPUs (AMD EPYC).", "r²SCAN+U single point with independent-particle optics (18 atoms, 5×5×5 k-mesh, 1 k-point for the optics, 48 empty bands, spin-polarised): 57 s on 16 vCPUs (Intel Xeon).", "Together these used 48 vCPU-minutes."]}}